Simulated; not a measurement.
{"formula": "Sc2Rh4ZnAl", "space_group": "P4/mmm", "property": "plasma frequency and Fermi velocity", "method": {"name": "r²SCAN", "program": "The DFT code and BoltzTraP2 26.3.1", "known_error": "In our tests on 28 metals, its plasma frequencies missed the measured ones by 13% in the median and were mostly too high, most of all in the magnets Fe and FeSn, at 1.7 and 2.6 times the measured."}, "notes": ["BoltzTraP2 interpolated the bands from 168 irreducible k-points. The sums over the Fermi surface are at 300 K, without spin–orbit coupling. The plasma frequency is Drude's, unscreened. All electrons are taken to have one mean free path λ, which isn't calculated. Correlations that make electrons heavier are left out."], "values": {"plasma_frequency_eV": 4.61, "rms_fermi_velocity_1e5_m_per_s": 6.19, "resistivity_times_mean_free_path_1e-16_ohm_m2": 14.9, "lowest_plasma_frequency_eV": 4.59, "highest_plasma_frequency_eV": 4.66, "resistivity_times_mean_free_path_along_best_axis_1e-16_ohm_m2": 14.5, "resistivity_times_mean_free_path_along_worst_axis_1e-16_ohm_m2": 15.0}, "structure": {"cell": {"a": 4.368, "c": 6.197}, "sites": [["Sc", "1a", 0, 0, 0], ["Sc", "1d", 0.5, 0.5, 0.5], ["Rh", "4i", 0, 0.5, 0.2459], ["Zn", "1b", 0, 0, 0.5], ["Al", "1c", 0.5, 0.5, 0]], "relaxed_in": "r²SCAN", "starting_structure": "a calculated one from the Open Quantum Materials Database"}, "ground_state": {"method": "r²SCAN", "program": "dft", "energy_above_hull_meV_per_atom": 0, "magnetic_order": "none"}, "notes_on_the_results": {"notes": ["The plasma frequency is 4.59 eV in the ab plane and 4.66 along c, with a root mean square of 4.61. On their own k-mesh, these sums have 0.31 states per eV and atom at the Fermi level.", "The resistivity times λ is 15.0 × 10⁻¹⁶ Ω m² in the ab plane and 14.5 along c, with a harmonic mean of 14.9."]}, "run_times": {"this_property": ["r²SCAN single point with band energies, 2 runs (8 atoms, 392 k-points): 13 s (bands at 75 k-points) and 18 s (bands at 168 k-points) on 4 vCPUs (AMD EPYC).", "r²SCAN single point with band energies (8 atoms, 392 k-points, bands at 320 k-points): 12 s on 16 vCPUs (AMD EPYC).", "BoltzTraP2, band interpolation and Boltzmann transport, 2 runs (8 atoms, 6 bands): 9 s (168 irreducible k-points) and 10 s (75 irreducible k-points) on 4 vCPUs (AMD EPYC).", "Together these used 6.5 vCPU-minutes."]}}